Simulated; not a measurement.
{"formula": "Ho2Ni2Pb", "space_group": "Cmmm", "property": "surface energy and work function", "of": {"face": "(0 0 1)", "termination": "half a plane of Ho, with Ni2Pb at 1.82 Å beneath it as cut"}, "method": {"name": "r²SCAN on a slab", "program": "our DFT code", "known_error": "In our r²SCAN tests, work functions were 0.2 eV too low on average and up to 0.7 (37 faces of 16 crystals), and five elements' mean surface energies within 21% of measurement; compounds' are untested."}, "notes": ["The slab has no spin, so any moment that Ni would take up at the face is left out.", "The surface stress is rough: in our test on one face of a metal, it went from 0.8 to 1.9 N/m with the mesh and the thickness.", "The cut leaves half of one plane on each side, and a face that ends in a whole plane can have very different values.", "The cut breaks 21.6 Ho–Ni (2.82 to 2.88 Å), 14.4 Ho–Pb (3.34 Å), 7.2 Ho–Ho (3.64 Å) and 3.6 Pb–Pb (3.64 Å) bonds per nm², for the two new faces together.", "The slab is bare and stoichiometric. A learned potential (PET-OMat) chose its cut and starting positions, from which r²SCAN relaxed it. A reconstruction may have been missed, and no other thickness was tried.", "The values leave out spin–orbit coupling.", "The remaining notes are on the crystal's structure and ground state.", "Ho is calculated as trivalent, with its 4f electrons held in the core, so their moment and levels are left out. Its PAW file is pslibrary's, regenerated with an added f projector that was set by agreement with VASP.", "The ground state's values with spin–orbit coupling are our DFT code's without it, plus the changes that VASP finds in r²SCAN, since our DFT code can't add it with our PAW files that hold 4f electrons in the core."], "caution": "The crystal's structure or ground state is in some doubt; see the notes after the results.", "values": {"surface_energy_J_per_m2": 1.45, "work_function_eV": 3.22, "tensile_surface_stress_averaged_over_directions_N_per_m": 1.1, "outer_atoms_move_out_from_slab_middle_A": {"Ho": -0.24}}, "structure": {"cell": {"a": 3.942, "b": 14.102, "c": 3.645}, "sites": [["Ho", "4i", 0, 0.1405, 0], ["Ni", "4j", 0, 0.2991, 0.5], ["Pb", "2c", 0.5, 0, 0.5]], "relaxed_in": "r²SCAN", "starting_structure": "a calculated one from the Materials Project", "slab": {"atoms": 50, "thickness_A": 18.2, "surface_cell": {"a": 3.94, "b": 14.1, "gamma": 90.0}}}, "ground_state": {"method": "r²SCAN", "program": "our DFT code", "energy_above_hull_meV_per_atom": 0, "magnetic_order_without_4f_moments": "none"}, "notes_on_the_results": {"notes": ["Another cut of this face gives 1.46 J/m², as the mean of its two sides.", "The remaining notes are on the crystal's structure and ground state.", "Learned potentials relaxed some other structures of this formula and put them higher, and DFT didn't calculate them, so one may still be lower."]}, "run_times": {"this_property": ["The learned potential PET-OMat, first guess at the structure, which DFT may not use (5 atoms): 11 s on 4 vCPUs (AMD EPYC).", "The learned potential PET-OMat, screening and relaxations of candidate slabs, 3 runs (at most 112 atoms): from 41 s (1 face) to 2.4 min (12 faces) on 16 vCPUs (AMD EPYC), summing to 3.7 min.", "Our DFT code, r²SCAN relaxation in a fixed cell, 5 runs (cell with vacuum): from 18 s (10 atoms, 100 k-points, 4 steps) to 72 s (25 atoms, 50 k-points, 5 steps) on 16 vCPUs (AMD EPYC), summing to 3.4 min.", "Our DFT code, r²SCAN single point, 4 runs: from 63 s (5 atoms, 2,016 k-points) to 86 s (10 atoms, 210 k-points, cell with vacuum) on 4 vCPUs (AMD EPYC), summing to 5.0 min.", "Our DFT code, r²SCAN single point, 6 runs: from 22 s (10 atoms, 1,008 k-points) to 1.8 min (25 atoms, 112 k-points, cell with vacuum) on 16 vCPUs (AMD EPYC), summing to 5.1 min.", "Together these used 3.6 vCPU-hours.", "These runs were for 5 cuts of its faces together."]}}